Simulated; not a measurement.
{"formula": "TaNb", "space_group": "Cmmm", "property": "electric field gradients and quadrupole couplings", "method": {"name": "r²SCAN", "program": "dft", "known_error": "In our tests on 74 crystals, 83 quadrupole couplings of various elements lay typically 10% from the measured ones, and within 25% four times in five, though small ones can be far off."}, "notes": ["The gradients are for atoms at rest. Vzz is the tensor's principal value of largest size. A coupling is the size of eQVzz/h, for the isotope's tabulated quadrupole moment Q (Stone, IAEA, INDC(NDS)-0833, 2021).", "Spin–orbit coupling is left out, which can move the gradients at and beside Ta. In our tests it moved some heavy elements' by next to nothing, and Bi's in Bi₂Se₃ by over half."], "caution": "Some of these results are doubtful; see the notes after them.", "structure": {"cell": {"a": 3.302, "b": 4.68, "c": 4.67}, "sites": [["Ta", "2a", 0, 0, 0], ["Nb", "2c", 0.5, 0, 0.5]], "relaxed_in": "r²SCAN", "starting_structure": "a calculated one from the Materials Project"}, "values": {"sites": {"Ta": {"Vzz_1e21_V_per_m2": 3.38, "asymmetry": 0.6, "isotope": "181Ta", "quadrupole_coupling_size_MHz": 259, "highest_NQR_line_MHz": 53.5}, "Nb": {"Vzz_1e21_V_per_m2": -1.16, "asymmetry": 0.45, "Vzz_axis": "along c", "isotope": "93Nb", "quadrupole_coupling_size_MHz": 9.0, "highest_NQR_line_MHz": 1.48}}}, "ground_state": {"method": "r²SCAN", "program": "dft", "energy_above_hull_meV_per_atom": 9, "magnetic_order": "none"}, "notes_on_the_results": {"notes": ["At Nb, a coarser mesh of k-points changes the gradient by 7%.", "By Löwdin's projections, Nb's d orbitals hold 4.38 electrons, and dxy + dx²−y² − (dxz + dyz)/2 − dz² is −0.03, with z along the axis of Vzz. These counts move charge from anions to cations, so they compare only between sites with like neighbours, and to about 0.03 electron. A positive imbalance makes Vzz more positive, but uneven p orbitals, which aren't counted, often outweigh it.", "At Ta, a coarser mesh of k-points may change the gradient by up to a quarter, or by 0.04 × 10²¹ V/m² where it is small."]}, "run_times": {"this_property": ["r²SCAN single point with electric field gradients (2 atoms, 27,744 k-points): 12 s on 16 vCPUs (AMD EPYC).", "r²SCAN single point with electric field gradients (2 atoms, 10,976 k-points): 10 s on 4 vCPUs (AMD EPYC).", "r²SCAN single point (2 atoms, 5,600 k-points): 12 s on 4 vCPUs (AMD EPYC).", "Together these used 4.7 vCPU-minutes."]}}